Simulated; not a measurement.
{"material": "amorphous Ge₁₉Ga₁₁Te₅₈Se₁₂", "nominal_atomic_percent": {"Ga": 11.0, "Ge": 19.0, "Se": 12.0, "Te": 58.0}, "how_its_cells_were_made": "A learned potential (a NEP) cooled 6 melts of about 100 atoms (starting temperature 1200 K) at 0.7 K/ps, under 0.3 GPa, and another, PET-MAD, annealed them. VASP, in r²SCAN+rVV10 without spin, then relaxed each glass's atoms and volume at 0 K. The melts were cooled under a load, which was chosen to bring six trial glasses near their measured densities. So fast a quench leaves more disorder than a real glass has, and the composition may really crystallise or unmix.", "cell": "Number 1 of 6. One cell's values scatter about the glass's.", "atoms_in_the_cell": {"Ga": 10, "Ge": 19, "Se": 12, "Te": 57}, "structure": {"method": "A learned potential's quench, last relaxed in r²SCAN+rVV10 by our DFT code.", "cubic_cell_side_angstrom": 14.761, "positions_angstrom": {"Ga": [[13.56, 14.32, 9.75], [6.26, 1.32, 6.19], [7.59, 13.34, 7.6], [0.09, 7.11, 13.57], [2.82, 11.79, 13.32], [13.17, 14.21, 5.87], [9.53, 14.56, 10.34], [7.56, 2.23, 1.44], [2.61, 10.81, 9.55], [0.86, 1.85, 7.76]], "Ge": [[8.22, 0.38, 13.71], [13.98, 3.9, 0.81], [13.37, 7.45, 3.59], [5.92, 5.43, 14.36], [10.08, 6.6, 5.47], [5.31, 7.95, 9.81], [10.54, 6.15, 9.43], [3.23, 9.69, 6.17], [12.44, 10.9, 3.71], [3.41, 3.58, 7.42], [4.76, 11.48, 6.83], [3.29, 9.36, 12.89], [8.98, 9.38, 10.9], [7.15, 5.61, 3.17], [12.33, 8.6, 11.3], [9.83, 13.8, 4.83], [12.48, 2.47, 9.78], [14.6, 0.32, 0.6], [8.66, 8.88, 2.02]], "Se": [[13.48, 9.31, 2.16], [8.66, 0.47, 6.43], [0.12, 14.29, 7.68], [2.11, 2.48, 5.76], [14.09, 1.41, 11.17], [11.44, 0.44, 8.87], [7.78, 14.6, 1.22], [8.78, 12.5, 9.43], [11.29, 12.75, 6.39], [7.04, 11.47, 6.19], [4.94, 11.21, 9.2], [13.92, 12.15, 10.69]], "Te": [[9.1, 2.91, 14.14], [7.75, 1.68, 9.83], [10.69, 3.89, 10.94], [10.28, 9.81, 0.01], [4.66, 11.03, 2.7], [14.66, 3.74, 3.33], [5.13, 14.7, 4.3], [1.69, 12.79, 11.06], [6.03, 0.09, 12.27], [11.29, 5.85, 3.25], [7.62, 7.38, 4.98], [3.84, 5.73, 12.51], [13.68, 3.56, 7.73], [12.28, 1.81, 5.25], [5.67, 0.14, 8.56], [2.22, 5.97, 7.69], [5.98, 9.03, 1.32], [11.17, 10.52, 9.96], [2.03, 1.12, 14.09], [0.95, 0.25, 2.94], [13.52, 7.98, 6.11], [4.05, 3.24, 2.88], [4.58, 5.94, 2.81], [1.5, 3.84, 14.2], [7.85, 8.2, 8.88], [14.08, 9.49, 12.93], [10.16, 7.59, 12.47], [2.66, 2.36, 9.59], [1.36, 11.64, 0.72], [3.4, 13.62, 6.12], [12.82, 6.12, 0.18], [13.37, 6.77, 9.73], [14.52, 12.76, 4.1], [8.21, 3.29, 3.71], [5.34, 5.26, 10.19], [5.22, 2.87, 0.37], [5.85, 8.5, 12.59], [10.24, 13.87, 12.76], [8.59, 11.82, 3.58], [1.18, 10.62, 7.41], [10.79, 12.04, 1.78], [0.92, 6.27, 3.21], [11.01, 0.56, 3.1], [2.38, 8.43, 10.62], [4.68, 13.36, 14.28], [2.57, 9.55, 3.69], [7.38, 4.35, 12.37], [2.43, 7.66, 14.75], [12.6, 1.87, 0.06], [10.12, 4.71, 7.22], [7.22, 10.89, 12.13], [0.26, 5.25, 11.68], [4.41, 7.46, 7.04], [8.41, 6.39, 0.96], [5.86, 3.89, 6.6], [10.98, 8.98, 6.05], [13.81, 12.77, 14.54]]}}, "density": {"method": "The volume that VASP's r²SCAN+rVV10 gave after the learned potential's quench.", "known_error": "It was about 4% under the measured density in 32 chalcogenide glasses and films.", "g_per_cm3": 5.32}, "thermal_conductivity": {"method": "Calculated by the harmonic theory of Allen and Feldman, in r²SCAN+rVV10 without spin, by our plane-wave PAW DFT code. That relaxed the cell's atoms again at its volume, to 0.003 eV/Å, and found its force constants by perturbation theory, at 420 eV and Γ. They were interpolated to 4×4×4 wavevectors. The long-ranged forces of the Born charges are left out in this cell, where the filled and empty levels at that k-point, which may be a defect's, lie within 0.5 eV, and the levels there are smeared by 0.05 eV. A mode's diffusivity sums its couplings to the others by the heat flux, and we gave that sum's delta function a Gaussian's standard deviation of 0.31 meV, which is four spacings of the lower half of the modes. The modes have Bose–Einstein statistics, and the structure is frozen at every temperature. Anharmonicity, the long free paths of sound waves, any electrons' heat and a film's interfaces are left out.", "known_error": "It usually reads low, and it failed its check on changes. For about 35 chalcogenide glasses and films at room temperature, it gave a median of about 0.75 of the measured value, and 0.6 to 1.15 for eight in ten. Most bulk selenides read about 0.7, as did Ge₂Sb₂Te₅, the best-measured film, while one laboratory's films and two Te-rich glasses mostly read high. It followed the changes among bulk Ge–Ga–Se glasses, but among like tellurides it did worse than assuming none. Other temperatures are unchecked, and many such glasses soften or crystallise below 600 K.", "at_300_k_w_per_m_k": 0.124, "along_x_y_and_z_at_300_k_w_per_m_k": [0.132, 0.128, 0.111], "by_temperature_w_per_m_k": {"100 K": 0.117, "150 K": 0.121, "200 K": 0.122, "250 K": 0.123, "300 K": 0.124, "400 K": 0.124, "500 K": 0.124, "600 K": 0.124}}, "run_times": ["r²SCAN+rVV10 relaxation, perturbation theory and Allen–Feldman sums in our DFT code (98 atoms): 3,489 s on 16 vCPUs (AMD EPYC)."]}